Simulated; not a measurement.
{"series": "RhF*, on the clean faces of conductors", "what_changes": "the face", "about": "These values are gathered from the members' own records, and the series may have further members that aren't given here. A pair of members is compared in the methods that have both. The methods disagree on it if two put it in opposite orders, each by more than any stated margin, and it's otherwise too close to tell if one is within that margin. Signs are counted likewise. A percentage is null where the mean size is within the margin. Agreement between methods doesn't show that they're right.", "quantities": [{"quantity": "the energy of Rh(solid) + HF(g) → RhF* + 0.5 H2(g), in eV", "methods_and_checks": ["Plane-wave PAW DFT. rev-vdW-DF2 made the structures and vibrations, from starts that learned potentials proposed, and r²SCAN+rVV10, optB88-vdW and RPBE are single points on those structures. optB88-vdW is close kin to rev-vdW-DF2, so their agreement shows little, and RPBE has no dispersion, so it binds large fragments too weakly. A star marks what is adsorbed. Each fragment is alone in its cell on a clean face, where a film that grows is crowded and rough. Energies are electronic, with no zero-point energy unless they say so. Against 9 binding energies of H, O and small molecules on Ru, Rh and Ir, derived from measurements, the mean absolute error was 0.33 eV (29% of the mean size) in rev-vdW-DF2, 0.49 (43%) in r²SCAN+rVV10, 0.33 (29%) in optB88-vdW and 0.29 (25%) in RPBE. In rev-vdW-DF2, all of them were too strong. RPBE's error is mostly that of NH₃ and two alkanes, which it binds too weakly or not at all. In rev-vdW-DF2, 7 differences between them of over 0.2 eV (0.61 on average) were 25% off, and 100% had the right sign. So rev-vdW-DF2 missed our pass mark (0.2 eV and 25%, with differences under 50% off and 85% right in sign). Trends between faces are barely tested. No measured case had a halogen, a precursor or a large ligand, or was on Mo or a compound. In all 26 whole reactions that were checked against tabulated enthalpies (of metal halides, carbonyls and RuO₄), all four methods put the way from the gaseous precursor to the film too far uphill, by a mean 1.6 to 1.9 eV a molecule (47% to 57% of the mean size). Their spread doesn't show this error, and how it's shared among the steps is unknown."], "members": [{"member": "MnP-type RhSi(011)", "note": "It is 0.32 eV higher in rev-vdW-DF2 in the lowest pose found with no bond past the usual limit.", "rev-vdW-DF2": -0.05, "r²SCAN+rVV10": -0.19, "optB88-vdW": -0.21, "RPBE": -0.2}, {"member": "Rh(111)", "rev-vdW-DF2": 1.03, "r²SCAN+rVV10": 1.02, "optB88-vdW": 0.92, "RPBE": 1.01}, {"member": "RhAl(110)", "rev-vdW-DF2": 0.75, "r²SCAN+rVV10": 0.75, "optB88-vdW": 0.6, "RPBE": 0.67}], "agreement": {"margin": 0.05, "all methods but RPBE": {"on_each_member's_sign": {"agree": 2, "disagree": 0, "too_close_to_tell": 1}, "on_each_pair's_order": {"agree": 3, "disagree": 0}}, "all methods": {"on_each_member's_sign": {"agree": 2, "disagree": 0, "too_close_to_tell": 1}, "on_each_pair's_order": {"agree": 3, "disagree": 0}}, "r²SCAN+rVV10 against rev-vdW-DF2": {"on_each_member's_sign": {"agree": 2, "disagree": 0, "too_close_to_tell": 1}, "on_each_pair's_order": {"agree": 3, "disagree": 0}, "mean_difference": -0.05, "mean_absolute_difference_as_percent_of_the_mean_size": 8.2, "mean_absolute_difference_in_changes_between_members_as_percent_of_their_mean_size": 13.0}, "optB88-vdW against rev-vdW-DF2": {"on_each_member's_sign": {"agree": 2, "disagree": 0, "too_close_to_tell": 1}, "on_each_pair's_order": {"agree": 3, "disagree": 0}, "mean_difference": -0.14, "mean_absolute_difference_as_percent_of_the_mean_size": 23.0, "mean_absolute_difference_in_changes_between_members_as_percent_of_their_mean_size": 4.6}, "RPBE against rev-vdW-DF2": {"on_each_member's_sign": {"agree": 2, "disagree": 0, "too_close_to_tell": 1}, "on_each_pair's_order": {"agree": 3, "disagree": 0}, "mean_difference": -0.0833, "mean_absolute_difference_as_percent_of_the_mean_size": 13.7, "mean_absolute_difference_in_changes_between_members_as_percent_of_their_mean_size": 12.0}}}]}